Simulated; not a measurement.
{"formula": "HfCoP", "space_group": "Pnma", "property": "shifts of the vibrations at Γ with pressure", "method": {"name": "harmonic modes at Γ, from force constants by perturbation theory in r²SCAN, in cells with 2% less and more volume, with the shape and atoms relaxed", "program": "The DFT code, with our own scripts for the modes and their slopes", "known_error": "In our only test on a metal, Sb, the slope was nearly twice the measured one, while in 14 insulators without moments, half of 62 measured slopes, all under 10 cm⁻¹ per GPa, were met within 0.4."}, "notes": ["A Grüneisen parameter is −d ln ν/d ln V, and a slope is that times the frequency over the bulk modulus, both at zero pressure and 0 K.", "In our tests, two codes' Grüneisen parameters differed by up to 0.15 for lines above 170 cm⁻¹, and mostly by up to 0.4 for those from 90 to 150, and none under 90 was compared. For a line near 90 cm⁻¹ that pressure softens fast, they were −5.9 and −4.4.", "In our tests on 20 non-magnetic metals in r²SCAN, 1.5 times the k-points along each axis changed the highest line's Grüneisen parameter by 3% or less in 18, and by 10 and 14% in the other two.", "The k-points can move a metal's low modes far: in our tests a denser mesh raised one by half in one metal, and made a large imaginary one real in another.", "The values leave out spin–orbit coupling."], "caution": "Some of these results are doubtful; see the notes after them.", "structure": {"cell": {"a": 6.241, "b": 3.652, "c": 7.049}, "sites": [["Hf", "4c", 0.0199, 0.25, 0.1832], ["Co", "4c", 0.1382, 0.25, 0.5619], ["P", "4c", 0.273, 0.25, 0.8855]], "relaxed_in": "r²SCAN", "starting_structure": "a calculated one from the Materials Project"}, "values": {"highest_mode_slope_cm-1_per_GPa": 2.8, "highest_mode_gruneisen_parameter": 1.51, "least_gruneisen_parameter_of_modes_from_50_cm-1": 1.5, "modes": [{"frequency_cm-1": 117, "symmetry": "B3u", "allowed_in": "infrared", "gruneisen_parameter": 2.2, "slope_cm-1_per_GPa": 1.2, "kinetic_energy_and_motion": "Hf 77%, Co 23%"}, {"frequency_cm-1": 118, "symmetry": "B1g", "allowed_in": "Raman", "gruneisen_parameter": 1.9, "slope_cm-1_per_GPa": 1.0, "kinetic_energy_and_motion": "Hf 95%"}, {"frequency_cm-1": 120, "symmetry": "Au", "allowed_in": "neither Raman nor infrared", "gruneisen_parameter": 2.4, "slope_cm-1_per_GPa": 1.3, "kinetic_energy_and_motion": "Hf 78%, Co 20%"}, {"frequency_cm-1": 127, "symmetry": "Ag", "allowed_in": "Raman", "gruneisen_parameter": 1.9, "slope_cm-1_per_GPa": 1.1, "kinetic_energy_and_motion": "Hf 96%"}, {"frequency_cm-1": 141, "symmetry": "B2g", "allowed_in": "Raman", "gruneisen_parameter": 1.8, "slope_cm-1_per_GPa": 1.1, "kinetic_energy_and_motion": "Hf 87%"}, {"frequency_cm-1": 142, "symmetry": "B1u", "allowed_in": "infrared", "gruneisen_parameter": 1.6, "slope_cm-1_per_GPa": 1.0, "kinetic_energy_and_motion": "Hf 59%, Co 30%"}, {"frequency_cm-1": 142, "symmetry": "Ag", "allowed_in": "Raman", "gruneisen_parameter": 1.5, "slope_cm-1_per_GPa": 1.0, "kinetic_energy_and_motion": "Hf 90%"}, {"frequency_cm-1": 146, "symmetry": "B3g", "allowed_in": "Raman", "gruneisen_parameter": 1.9, "slope_cm-1_per_GPa": 1.3, "kinetic_energy_and_motion": "Hf 100%"}, {"frequency_cm-1": 164, "symmetry": "Au", "allowed_in": "neither Raman nor infrared", "gruneisen_parameter": 2.2, "slope_cm-1_per_GPa": 1.6, "kinetic_energy_and_motion": "Co 71%, Hf 22%"}, {"frequency_cm-1": 174, "symmetry": "B2g", "allowed_in": "Raman", "gruneisen_parameter": 1.76, "slope_cm-1_per_GPa": 1.4, "kinetic_energy_and_motion": "Hf 98%"}, {"frequency_cm-1": 177, "symmetry": "B2u", "allowed_in": "infrared", "gruneisen_parameter": 2.57, "slope_cm-1_per_GPa": 2.1, "kinetic_energy_and_motion": "Co 70%, Hf 28%"}, {"frequency_cm-1": 177, "symmetry": "B3u", "allowed_in": "infrared", "gruneisen_parameter": 2.43, "slope_cm-1_per_GPa": 2.0, "kinetic_energy_and_motion": "Co 67%, Hf 32%"}, {"frequency_cm-1": 181, "symmetry": "B1u", "allowed_in": "infrared", "gruneisen_parameter": 2.65, "slope_cm-1_per_GPa": 2.2, "kinetic_energy_and_motion": "Co 72%, Hf 28%"}, {"frequency_cm-1": 204, "symmetry": "B3u", "allowed_in": "infrared", "gruneisen_parameter": 2.44, "slope_cm-1_per_GPa": 2.3, "kinetic_energy_and_motion": "Co 72%, Hf 18%"}, {"frequency_cm-1": 206, "symmetry": "B1g", "allowed_in": "Raman", "gruneisen_parameter": 1.94, "slope_cm-1_per_GPa": 1.8, "kinetic_energy_and_motion": "Co 92%"}, {"frequency_cm-1": 208, "symmetry": "B2g", "allowed_in": "Raman", "gruneisen_parameter": 2.62, "slope_cm-1_per_GPa": 2.5, "kinetic_energy_and_motion": "Co 93%"}, {"frequency_cm-1": 208, "symmetry": "B3g", "allowed_in": "Raman", "gruneisen_parameter": 1.87, "slope_cm-1_per_GPa": 1.8, "kinetic_energy_and_motion": "Co 90%"}, {"frequency_cm-1": 208, "symmetry": "B1u", "allowed_in": "infrared", "gruneisen_parameter": 2.06, "slope_cm-1_per_GPa": 2.0, "kinetic_energy_and_motion": "Co 57%, Hf 39%"}, {"frequency_cm-1": 213, "symmetry": "Ag", "allowed_in": "Raman", "gruneisen_parameter": 2.07, "slope_cm-1_per_GPa": 2.0, "kinetic_energy_and_motion": "Co 94%"}, {"frequency_cm-1": 230, "symmetry": "Ag", "allowed_in": "Raman", "gruneisen_parameter": 1.96, "slope_cm-1_per_GPa": 2.1, "kinetic_energy_and_motion": "Co 99%"}, {"frequency_cm-1": 233, "symmetry": "B2g", "allowed_in": "Raman", "gruneisen_parameter": 1.99, "slope_cm-1_per_GPa": 2.1, "kinetic_energy_and_motion": "Co 98%"}, {"frequency_cm-1": 312, "symmetry": "B3u", "allowed_in": "infrared", "gruneisen_parameter": 2.13, "slope_cm-1_per_GPa": 3.0, "kinetic_energy_and_motion": "P 89%; stretches Co–P"}, {"frequency_cm-1": 316, "symmetry": "B1u", "allowed_in": "infrared", "gruneisen_parameter": 2.15, "slope_cm-1_per_GPa": 3.1, "kinetic_energy_and_motion": "P 79%, Co 17%; stretches Co–P"}, {"frequency_cm-1": 319, "symmetry": "Ag", "allowed_in": "Raman", "gruneisen_parameter": 2.08, "slope_cm-1_per_GPa": 3.0, "kinetic_energy_and_motion": "P 91%; stretches Co–P"}, {"frequency_cm-1": 344, "symmetry": "B2g", "allowed_in": "Raman", "gruneisen_parameter": 1.89, "slope_cm-1_per_GPa": 3.0, "kinetic_energy_and_motion": "P 91%; stretches Co–P"}, {"frequency_cm-1": 384, "symmetry": "B2u", "allowed_in": "infrared", "gruneisen_parameter": 1.8, "slope_cm-1_per_GPa": 3.2, "kinetic_energy_and_motion": "P 87%; stretches Co–P"}, {"frequency_cm-1": 384, "symmetry": "Au", "allowed_in": "neither Raman nor infrared", "gruneisen_parameter": 1.74, "slope_cm-1_per_GPa": 3.0, "kinetic_energy_and_motion": "P 91%; stretches Co–P"}, {"frequency_cm-1": 385, "symmetry": "Ag", "allowed_in": "Raman", "gruneisen_parameter": 1.66, "slope_cm-1_per_GPa": 2.9, "kinetic_energy_and_motion": "P 92%; stretches Co–P"}, {"frequency_cm-1": 385, "symmetry": "B3u", "allowed_in": "infrared", "gruneisen_parameter": 1.59, "slope_cm-1_per_GPa": 2.8, "kinetic_energy_and_motion": "P 89%"}, {"frequency_cm-1": 391, "symmetry": "B2g", "allowed_in": "Raman", "gruneisen_parameter": 1.51, "slope_cm-1_per_GPa": 2.7, "kinetic_energy_and_motion": "P 99%; stretches Co–P"}, {"frequency_cm-1": 391, "symmetry": "B3g", "allowed_in": "Raman", "gruneisen_parameter": 1.75, "slope_cm-1_per_GPa": 3.1, "kinetic_energy_and_motion": "P 90%; stretches Co–P"}, {"frequency_cm-1": 401, "symmetry": "B1g", "allowed_in": "Raman", "gruneisen_parameter": 1.72, "slope_cm-1_per_GPa": 3.1, "kinetic_energy_and_motion": "P 87%; stretches Co–P"}, {"frequency_cm-1": 403, "symmetry": "B1u", "allowed_in": "infrared", "gruneisen_parameter": 1.51, "slope_cm-1_per_GPa": 2.8, "kinetic_energy_and_motion": "P 94%; stretches Co–P"}], "bulk_modulus_GPa": 219, "percent_change_of_axes_for_1_percent_of_volume": {"a": 0.34, "b": 0.31, "c": 0.35}}, "ground_state": {"method": "r²SCAN", "program": "dft", "energy_above_hull_meV_per_atom": 0, "magnetic_order": "none"}, "notes_on_the_results": {"notes": ["If it's really a metal, free electrons largely hide the infrared lines.", "A separate calculation of its harmonic spectrum, by frozen waves, found no imaginary mode at its own wavevectors."]}, "run_times": {"this_property": ["r²SCAN relaxation in a fixed cell, 6 runs (12 atoms, 540 k-points): from 22 s (2 steps) to 53 s (4 steps) on 16 vCPUs (Intel Xeon), summing to 3.3 min.", "r²SCAN DFPT Γ-point phonons with their ground state, 3 runs (12 atoms, 540 k-points): 27 to 78 min each on 16 vCPUs, summing to 2.7 h.", "Together these used 44 vCPU-hours."]}}